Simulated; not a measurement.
{"formula": "Ba4SeS3", "space_group": "Cmmm", "property": "point defect", "of": {"defect": "interstitial Se"}, "method": {"name": "r²SCAN+rVV10 supercell at one k-point, searched from several starting structures in PBEsol, corrected for its size, and set against HSE06's band edges", "program": "VASP 6.6.1, with our DFT code for the band edges and the permittivity, and pydefect 0.10.1 for the correction"}, "notes": ["Charges from +2 to −2 were calculated, in a supercell of 48 atoms whose images lie 12.1 Å apart. There, at one mean-value k-point, away from Γ, VASP relaxed 24 defect structures with PBEsol, and then, with r²SCAN+rVV10, the best at each charge that the defect held. A relaxation stops, often at its first step in the second functional, once it is predicted to gain under 4 meV more in the first or 8 meV in the second, and that gain is counted. One that runs out of steps may have up to 50 meV left. The size correction (after Kumagai and Oba) uses a static permittivity of 12.7.", "The remaining notes are on the crystal's structure and ground state.", "The gap in r²SCAN+rVV10 is typically 20 to 30% too narrow, by our tests."], "caution": "Some of these results are doubtful; see the notes after them.", "structure": {"cell": {"a": 9.118, "b": 12.894, "c": 4.558}, "sites": [["Ba", "4g", 0.2446, 0, 0], ["Ba", "4j", 0, 0.2473, 0.5], ["Se", "2c", 0.5, 0, 0.5], ["S", "2d", 0, 0, 0.5], ["S", "4e", 0.25, 0.25, 0]], "relaxed_in": "r²SCAN+rVV10", "starting_structure": "a calculated one from the Alexandria database"}, "values": {"host_band_gap_eV": 2.99, "stable_charges": [2, 1, 0, -2], "transition_levels": [{"charges": "+2/+1", "above_valence_band_eV": 0.63, "below_conduction_band_eV": 2.37}, {"charges": "+1/0", "above_valence_band_eV": 0.74, "below_conduction_band_eV": 2.25}, {"charges": "0/-2", "above_valence_band_eV": 2.78, "below_conduction_band_eV": 0.21}], "formation_energy_with_fermi_level_at_valence_band_top_eV": {"+2": 0.29, "+1": 0.92, "0": 1.66, "-1": 4.6, "-2": 7.22}, "formation_energy_with_fermi_level_in_mid_gap_eV": 1.66, "growth_for_these_energies": {"favours_the_defect": "most", "chemical_potentials_from_elements_at_0_K_eV": {"Se": -0.14}, "in_equilibrium_with": ["the phases into which the crystal would decompose, in its place", "solid BaSe from the Materials Project", "solid BaSe₃ from the Materials Project"]}, "opposite_growth": {"chemical_potentials_from_elements_at_0_K_eV": {"Se": -4.79}, "in_equilibrium_with": ["the phases into which the crystal would decompose, in its place", "elemental Ba", "solid BaSe from the Materials Project"], "adds_to_formation_energy_eV": 4.65}, "unpaired_electrons": {"+2": 0, "+1": 1, "0": 0, "-2": 0}, "capture_of_a_carrier": {"charge_before": 1, "captures": "electron", "zero_phonon_line_eV": 2.25, "relaxation_energy_eV": 0.64, "mean_phonon_energy_meV": null, "huang_rhys_factor": null, "classical_barrier_to_nonradiative_capture_eV": null, "emission_peak_if_radiative_eV": 1.62, "emission_width_at_300_K_eV": 0.44}}, "ground_state": {"method": "r²SCAN+rVV10", "program": "our DFT code", "energy_above_hull_meV_per_atom": 5, "magnetic_order": "none"}, "notes_on_the_results": {"notes": ["Aligned by the mean electrostatic potential, HSE06's valence-band top lies 0.37 eV below r²SCAN+rVV10's, and its conduction-band bottom 0.29 eV above r²SCAN+rVV10's, whose gap is 2.33 eV with the supercell's settings. Unless it is said below, a deep level stays put while those edges move, so its depth changes by that edge's shift.", "The level (0/−2) takes more than one electron at once (negative U), and there the charge −1 lies 0.16 eV higher.", "At a charge of −2, it has 4 Ba at 2.91 Å and 4 S at 3.26 Å. At a charge of 0, it has 1 S at 2.28 Å. At a charge of +1, with one unpaired electron and 59% of the atoms' spin on two Se, it has 2 S at 2.38 to 2.56 Å, and one Ba atom has moved 0.8 Å away from it. At a charge of +2, it has 2 S at 2.43 Å and 1 Se at 2.62 Å, and one Ba atom has moved 1.0 Å away from it.", "These energies put the crystal 5 meV per atom above its competing phases of other formulas, which is within the functional's error, so it is taken as level with them, which narrows the chemical potentials' range or fixes them. From its element at 0 K, whatever else that would form, it costs 0.14 eV less.", "At a charge of +1 the defect can capture an electron from the conduction-band bottom, which frees 2.25 eV. The atoms then rearrange, by 58.1 amu^½ Å in mass-weighted distance, and give 0.64 eV to phonons, so the emission peaks at 1.62 eV. Of that relaxation, 0.23 eV is the correction for the cell's size, mostly for the ions' polarisation beyond it. The motion and its forces are only those within the cell. An atom moves by 1.5 Å or more, so that distance is too long if a like site lies nearer. By the forces that set off that motion, the phonons' mean energy is 23 meV, and so the Huang–Rhys factor is 28. That makes the band 0.28 eV wide at half its height in the cold, and 0.44 eV at 300 K. The two states' parabolas cross 1.0 eV up, which is the classical barrier to capture without light. Any error in HSE06's gap passes into these energies. One pair of parabolas doesn't describe so long a move, so the phonons' energy, the Huang–Rhys factor and the barrier can't be trusted. In our tests in GaN, this method's emission peaks were 0.15 to 0.9 eV too low.", "That near the conduction-band bottom, and at so high a charge, (0/−2) may not lie in the gap at all, given the error of the correction for the cell's size. Not every starting structure settled in the search for a distortion that traps a hole at a charge of −2, so a lower state at a charge of −1 may have been missed.", "These further numbers aren't settled. At a charge of −1 the search for a trapped hole found one that is bound by 2.54 eV, but its level reached the gap's other edge, where this method can't follow it.", "The level (0/−2) lies inside r²SCAN's own conduction band, and would leave the gap if it moved with that edge to HSE06's. The charge +1 is stable by only 0.06 eV, which is within this method's error, so it may not be stable at all. Each charge's spin was chosen at a k-point that splits degenerate levels, and in PBEsol unless another came close there, so a higher one may be the true one. Only its likeliest places were calculated, so a lower one may have been missed. Only the nearest neighbours are listed, so longer bonds may be left out. HSE06 often makes so wide a gap too narrow, by a few tenths of an eV or, in the widest, by over 2 eV, so levels may lie further from one edge or both than is given, and one just inside the true gap may be missed. The edges' error also passes into the formation energies of charged states, and of those with a shallow or localised carrier."], "on_the_method": {"known_error": "This sort of defect wasn't checked systematically, but donors' levels deeper than 0.1 eV were 0.4 eV from measured ones on average, and anion vacancies' 0.6 eV; formation energies were 0.5 eV off for Schottky and Frenkel pairs, nearly all in halides, and a like calculation of neutral oxygen vacancies was 0.8 eV off."}}, "run_times": {"this_property": ["Our DFT code, r²SCAN single point, 2 runs (8 atoms): 7 s (32 k-points) and 11 s (128 k-points) on 4 vCPUs (AMD EPYC).", "Our DFT code, r²SCAN single point with band energies, 2 runs (8 atoms, 32 k-points): 9 s (bands at 15 k-points) and 15 s (bands at 63 k-points) on 4 vCPUs (AMD EPYC).", "Our DFT code, HSE06 single point with band energies (8 atoms, 45 k-points, bands at 3 k-points): 53 s on 16 vCPUs (Intel Xeon).", "Our DFT code, r²SCAN single point with band energies (8 atoms, 105 k-points, bands at 4 k-points): 14 s on 4 vCPUs (Intel Xeon).", "Our DFT code, r²SCAN DFPT Γ-point phonons, permittivity and Born charges with their ground state (8 atoms, 54 k-points, further k-points of its own for the field's response): 37 s on 16 vCPUs (Intel Xeon).", "pydefect, finite-size charge corrections, 30 runs: 2 to 7 s each on 4 vCPUs, summing to 78 s.", "Its runs, timed or not, include those on the perfect crystal, and any on an element, but not those behind its hull of competing phases."]}}